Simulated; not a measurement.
{"formula": "Ti6ZnSb", "space_group": "Pm-3", "property": "magnetic moments under pressure", "method": {"name": "r²SCAN, from cells of slightly less and more volume with the shape and atoms relaxed, at 0 K", "program": "dft", "known_error": "In our tests of r²SCAN on three strongly magnetic metals, the net moment's fall with pressure was within 12% of the measured one in two of them, but three times too small in YFe₂, and in 29 crystals whose d ln m/d ln V was 1 or more, another meta-GGA found no magnetic order in half, and typically differed by a factor of two in the rest."}, "notes": ["The values leave out spin–orbit coupling.", "The remaining notes are on the crystal's structure and ground state.", "r²SCAN can give a metal moments that are too large, or that the real one lacks, and can choose the wrong order."], "caution": "The crystal's structure or ground state is in some doubt; see the notes after the results.", "values": {"log_moment_slope_with_log_volume": 3.55, "hydrostatic_bulk_modulus_GPa": 113}, "structure": {"cell": {"a": 5.142}, "sites": [["Ti", "6f", 0.2437, 0, 0.5], ["Zn", "1a", 0, 0, 0], ["Sb", "1b", 0.5, 0.5, 0.5]], "relaxed_in": "r²SCAN", "starting_structure": "a calculated one from the Open Quantum Materials Database"}, "ground_state": {"method": "r²SCAN", "program": "dft", "energy_above_hull_meV_per_atom": 28, "magnetic_order": "antiferromagnetic", "kind_of_order_is_decided_in_this_method": false}, "notes_on_the_results": {"notes": ["With 2% less and more volume (steps of 0.02 in ln V), and the shape and atoms relaxed, in the same magnetic order, the pressure changes by +2.34 and −2.17 GPa, which is a bulk modulus of 113 GPa.", "The integral of the spin density's size, which is 0.46 μB per atom, changes by −7.34% when squeezed and by +6.88% when stretched, so d ln m/d ln V is 3.55.", "The remaining notes are on the crystal's structure and ground state.", "The magnetic order is undecided, since the lowest states are too close to rank with confidence.", "In its magnetic order, a distortion strains the crystal by up to 0.4%, which is averaged out in the structure that is given."]}, "run_times": {"this_property": ["r²SCAN relaxation in a fixed cell, 6 runs (16 atoms, 320 k-points, spin-polarised): from 60 s (2 steps) to 2.1 min (4 steps) on 16 vCPUs (AMD EPYC), summing to 10 min."]}}